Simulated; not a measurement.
{"title": "Selective deposition: a molecule's loss from a full layer of EtOH [ethanol] on Cu₂O(100) with 5.6 bridging OH per nm² (a model of copper's native oxide), by heat", "notation": "A star marks what is bound to the surface. Where an atom or a bond is called the face's, it may be the layer's.", "scope": "Only a few sorts of loss were searched, and “the by-product” is whatever leaves the layer. The molecule's going back as it came isn't among them. A step that takes a proton of the face's was tried only for a molecule with one nearby. No other isomer of what leaves was searched.", "series": [{"series": "Selective deposition: a molecule's loss from a layer of EtOH [ethanol] on each surface, by heat", "what_changes": "the surface"}, {"series": "Selective deposition: a molecule's loss from a layer of each inhibitor on Cu₂O(100) with 5.6 bridging OH per nm² (a model of copper's native oxide), by heat", "what_changes": "the inhibitor"}], "method": {"slab": "The slab was cut from the bulk crystal, with 4 planes of Cu, and an H on each outer O of both sides, so that every Cu is Cu(I) with two bonds. The whole slab was relaxed, and its lower half then held. Three anneals of 1.5 ps from 550 K in r²SCAN+rVV10 found no lower form. It carries a layer of C₂H₅O from EtOH, held by O–Cu bonds, in place of some of the face's OH (EtOH + OH* → C₂H₅O* + H₂O), with 8 in the cell, or 5.6 per nm². Learned potentials proposed that packing, and it's full by our own criterion. For each sort of loss up to three molecules were tried, from the half that the potential finds better held (or the nearest pairs, for a disulfide), and the easiest is given. A weaker one may go sooner, and the last ones later. For this record DFT relaxed all but the 56 held atoms of the slab's 168 (Cu₆₄C₁₆H₄₈O₄₀), in a periodic cell of 11.96 by 11.96 Å at 90° (1.43 nm²) that is 27.5 Å high.", "dft": "Plane-wave PAW DFT, with a cutoff of 540 eV (around which the plane waves fade out), the Γ point alone, Gaussian smearing of 0.01 eV and a dipole correction. Each gas is one molecule in a box, at the same cutoff. Structures were converged on r²SCAN+rVV10's own forces, to 0.03 eV/Å unless a doubt says otherwise, by our optimiser, in which a learned potential only chooses the next point. Each energy is then a single point with a search for lower electronic states, magnetic ones included. The values in HSE06-D3(BJ), optB88-vdW and rev-vdW-DF2 are such single points on r²SCAN+rVV10's structures, and not those methods' own minima or saddles. ωB97M-V was run only where r²SCAN+rVV10 gives the slab a gap of over 1.2 eV in all the states concerned.", "search_for_reactions": "The sorts of reaction were chosen by rule, from the molecule's groups and the face's sites. Each was searched with the potential PET-MAD (PET-MAD-S 1.6, learned from r²SCAN without spin), with D3(BJ) added, from many conformers at a few sites of each kind, by climbing from half-made bonds and by driving them. DFT followed the likeliest paths of the likeliest sorts, going by their tops and by how firmly their products are held. A product is its own path's, and a lower one may lie at another site. A saddle has a negative curvature in DFT, and was followed down on both sides. No barrier was searched for between the layer and a path's own start. A lower path, or another reaction altogether, may exist.", "warnings": "The optimiser's points go through the program's interface for dynamics, which can warn of a trajectory's energy whenever the search jumps to an unrelated structure. A real change of electronic state at a given structure shows against its single point, and is then listed as a doubt.", "states": "All of these are r²SCAN+rVV10's, unless a key names another method. An atom's number is its place in the cell, and a bonded neighbour is any atom within about 1.3 times the sum of the covalent radii, which at a saddle can be a mere contact. Energies count from the surface before the step, with any arriving gas far away. An imaginary wavenumber is from DFT's curvature along a direction that the optimiser's model gave, so its size is a lower limit. A slab's gap and edges are those of the whole thin slab at its k-points, surface states and underside included, so they aren't the material's own. Where a molecule has no bound empty level, its LUMO is a state of its box. The dipole is the whole cell's, and is positive where its positive end is on top. Lists of vibrations hold the other atoms still, and so can give a smaller imaginary one. Positions are those of the molecule and the atoms that hold it, with the vacuum along +z."}, "known_errors": ["This method's transition states missed our check against measurements: r²SCAN+rVV10 put 18 of 19, mostly of small molecules on silicon and metals, lower against the gas than experiments do, and was off by 0.38 eV on average (76% of their mean size, or 3.7 decades in a rate at 250 °C), and rev-vdW-DF2 by 0.30 eV (59%). A second check judged r²SCAN+rVV10's mean errors by pass marks that we fixed beforehand. Its measurements are mostly of small molecules, and its desorptions mostly of weakly bound ones, near 200 K. The 55 free-energy barriers to desorption from metals were 22% off, mostly too high, which passes, but is no better than guessing one value for all (rev-vdW-DF2 was 30% off, mostly too low, and misses). Without Au and Ag r²SCAN+rVV10's error is 32%, which would miss. The 31 on bare oxides and graphite were 18% off, which passes (rev-vdW-DF2 was 29% off, and misses). The 20 prefactors of desorption were 1.5 decades off, mostly too high, which only just passes, but is no better than guessing one value for all. The 16 free-energy barriers to a first reaction on metals were 26% off, mostly too low, which misses (rev-vdW-DF2 was 26% off, mostly too low, and misses). The 14 free-energy barriers to a layer's decomposition on metals were 51% off, mostly too high, which misses, and is no better than guessing one value for all (rev-vdW-DF2 was 50% off, and misses). The worst was four times too high, in a perfect layer that left its fragments no free site, and 3 more layers gave no value. The 10 chances that a precursor reacts at a collision were 4.2 decades off, too high in 8, which misses, and is no better than guessing one value for all (rev-vdW-DF2 was 4.0 decades off, too high in 8, and misses). About half of those references are our estimates from the dose that saturates a face, whereas the calculation is for its best site. The 12 chances that H₂ or CH₄ reacts at a collision with a metal were 1.6 decades off, too high in 12, which passes (rev-vdW-DF2 was 1.0 decades off, too high in 10, and passes). The 43 full layers' densities were 27% off, which misses. On metals the outcome was right for 42 of 43 molecules that react on heating, and 18 of 27 that leave whole, which misses. Another 5 of its slowest cases hadn't ended. No rate was checked for a precursor of Mo, Ru or Hf, on a native oxide, or for any precursor on a layer.", "Outside the rates, energies are electronic ones, extrapolated to no smearing, with no zero-point, thermal or entropy terms and no spin–orbit coupling. They hold for this slab and coverage, and the slab's size wasn't varied for this case.", "The layer is one small, perfect patch, and its neighbours' rearranging adds noise to every energy. A molecule beside a gap, a step or an earlier loss may go much sooner. One that has made further bonds to the face or to its neighbours, which this layer leaves out, may go much later.", "These are calculated steps on ideal slabs, and no forecast of whether or where a film grows, even where the methods agree. A rule that we built on such steps called 22 of 50 published cases of selective deposition rightly (44%), where always saying “no selectivity” gets 25."], "doubts": ["A real native oxide is disordered, can have Cu(II) at its top, and has the metal beneath it. This slab has none of those, and no Cu that lacks a bond."], "reactions": [{"sort": "loss of an alkene", "equation": "C₂H₅O* → C₂H₄ + OH*", "reacting_bonds": {"where_the_path's_search_began": "with a hydrogen going to an O atom bonded to one C and two Cu, for the third molecule that was tried", "bonds_to_form": ["H117–O115"], "bonds_to_break": ["O115–C114", "C113–H117"]}, "outcome": "Two saddles were found on the path.", "values": [{"quantity": "energy of the highest saddle, from the surface before it", "eV": {"r²SCAN+rVV10": 2.42, "HSE06-D3(BJ)": 3.1, "optB88-vdW": 2.49, "rev-vdW-DF2": 2.44}, "agreement": "The slab's 4 methods with dispersion agree on the sign, and span 0.68 eV, or 28% of r²SCAN+rVV10's value."}, {"quantity": "reaction energy with all the products on the surface, from the surface before it", "eV": {"r²SCAN+rVV10": 0.67, "HSE06-D3(BJ)": 0.67, "optB88-vdW": 0.58, "rev-vdW-DF2": 0.61}, "agreement": "The slab's 4 methods with dispersion agree on the sign, and span 0.09 eV, or 13% of r²SCAN+rVV10's value."}, {"quantity": "reaction energy with the by-product in the gas, from the surface before it", "eV": {"r²SCAN+rVV10": 0.98, "HSE06-D3(BJ)": 0.98, "optB88-vdW": 0.93, "rev-vdW-DF2": 0.85}, "agreement": "The slab's 4 methods with dispersion agree on the sign, and span 0.13 eV, or 13% of r²SCAN+rVV10's value."}, {"quantity": "desorption energy of the by-product, which includes the surface's relaxation afterwards, with no barrier searched for", "eV": {"r²SCAN+rVV10": 0.32, "HSE06-D3(BJ)": 0.31, "optB88-vdW": 0.35, "rev-vdW-DF2": 0.24}, "agreement": "The slab's 4 methods with dispersion agree on the sign, and span 0.11 eV, or 34% of r²SCAN+rVV10's value."}], "states": [{"state": "the path's start", "is": "a minimum", "energy_eV": 0.0, "lengths_Å": {"H117–O115": 2.7, "O115–C114": 1.43, "C113–H117": 1.09}}, {"state": "saddle 1", "is": "a saddle", "energy_eV": 1.9, "lengths_Å": {"H117–O115": 2.51, "O115–C114": 2.11, "C113–H117": 1.09}, "angles_deg": {"C114–O115–H117": 55, "C113–H117–O115": 83}, "imaginary_wavenumber_per_cm": 260, "bonded_neighbours_Å": {"C113": "H117 1.09, H116 1.10, H118 1.10, C114 1.49", "C114": "H119 1.08, H120 1.10, C113 1.49, Cu81 2.11", "O115": "Cu81 1.76, Cu89 1.80", "H117": "C113 1.09"}, "bader_charges_e": {"C113": 0.06, "C114": -0.04, "O115": -0.93, "H117": 0.01}, "gap_eV": {"r²SCAN+rVV10": 1.14, "HSE06-D3(BJ)": 2.24}, "dipole_e_Å": 0.42, "other_bonds_since_the_reactants": "Cu81–C114 formed"}, {"state": "intermediate 1", "is": "a minimum", "energy_eV": 1.73, "lengths_Å": {"H117–O115": 2.5, "O115–C114": 2.6, "C113–H117": 1.09}, "other_bonds_since_the_reactants": "Cu81–C114 and Cu88–O115 formed"}, {"state": "saddle 2", "is": "a saddle", "energy_eV": 2.42, "lengths_Å": {"H117–O115": 1.44, "O115–C114": 2.66, "C113–H117": 1.22}, "angles_deg": {"C114–O115–H117": 47, "C113–H117–O115": 146}, "imaginary_wavenumber_per_cm": 1140, "bonded_neighbours_Å": {"C113": "H118 1.09, H116 1.09, H117 1.22, C114 1.43", "C114": "H119 1.08, H120 1.09, C113 1.43, Cu81 2.20", "O115": "Cu89 1.78, Cu81 1.80", "H117": "C113 1.22"}, "bader_charges_e": {"C113": -0.12, "C114": -0.13, "O115": -1.04, "H117": 0.32}, "gap_eV": {"r²SCAN+rVV10": 0.77, "HSE06-D3(BJ)": 1.67}, "dipole_e_Å": 0.34, "other_bonds_since_the_reactants": "Cu81–C114 formed"}, {"state": "the path's end", "is": "a minimum", "energy_eV": 0.67, "lengths_Å": {"H117–O115": 0.97, "O115–C114": 3.22, "C113–H117": 2.55}, "bonded_neighbours_Å": {"C113": "H118 1.08, H116 1.09, C114 1.33", "C114": "H119 1.08, H120 1.09, C113 1.33", "O115": "H117 0.97, Cu81 1.84, Cu89 1.85", "H117": "O115 0.97"}, "bader_charges_e": {"C113": -0.05, "C114": -0.07, "O115": -1.18, "H117": 0.58}, "gap_eV": {"r²SCAN+rVV10": 1.15, "HSE06-D3(BJ)": 2.39}, "dipole_e_Å": 0.43}, {"state": "the surface after the step", "is": "a minimum", "lengths_Å": {"H117–O115": 0.97}, "bonded_neighbours_Å": {"O115": "H117 0.97, Cu81 1.85, Cu89 1.86", "H117": "O115 0.97"}, "bader_charges_e": {"O115": -1.15, "H117": 0.56}, "gap_eV": {"r²SCAN+rVV10": 1.15, "HSE06-D3(BJ)": 2.39}, "band_edges_from_the_vacuum_eV": {"r²SCAN+rVV10": {"highest_filled": -3.68, "lowest_empty": -2.53}, "HSE06-D3(BJ)": {"highest_filled": -4.47, "lowest_empty": -2.08}}, "dipole_e_Å": 0.39}, {"state": "the leaving gas", "is": "a molecule of C₂H₄", "bonded_neighbours_Å": {"C113": "H116 1.08, H118 1.08, C114 1.32", "C114": "H119 1.08, H120 1.08, C113 1.32"}, "bader_charges_e": {"C113": -0.03, "C114": -0.03}, "homo_lumo_gap_eV": {"r²SCAN+rVV10": 6.24, "HSE06-D3(BJ)": 7.1}}], "vibrations_at_its_top": {"method": "r²SCAN+rVV10, harmonic, with imaginary wavenumbers written as negative", "moving_atoms": "C2H5O2", "zero_point_energy_less_the_reactants_eV": -0.21, "wavenumbers_per_cm": [3212, 3129, 3095, 3049, 1681, 1477, 1425, 1373, 1219, 1198, 1058, 941, 856, 776, 670, 627, 612, 577, 443, 416, 385, 337, 200, 175, 110, 95, -1139]}, "positions_Å": {"saddle 2": "Cu81 2.57 7.22 14.02; Cu89 2.65 4.41 13.71; C113 3.59 6.33 16.73; C114 3.63 7.51 15.93; O115 2.06 5.69 14.81; H116 4.51 5.74 16.76; H117 2.81 5.71 16.04; H118 3.11 6.43 17.70; H119 3.00 8.35 16.19; H120 4.52 7.77 15.36", "the surface after the step": "Cu81 3.04 7.40 13.87; Cu89 3.06 4.58 13.86; O115 3.06 5.99 15.07; H117 3.91 5.99 15.54"}}], "rates": {"about": "Rates are by transition-state theory, from each named method's energies on r²SCAN+rVV10's structures, with a value for each temperature. The spread is the range of the methods' logarithms. rev-vdW-DF2 and optB88-vdW are close kin, so their agreement shows little. Gases are ideal, with their translation, rigid rotation, symmetry number and spin. Calculated vibrations are r²SCAN+rVV10's harmonic ones, of the whole molecule and of the surface's light atoms that it engages. A small imaginary one counts as real, and any under 50 cm⁻¹ is raised to that. Every site is taken to cover 0.2 nm², to match the calculated one, to ignore its neighbours and to trap each molecule that strikes it while it's empty. Desorption follows from that by detailed balance. “At once” marks a constant over kT/h, about 10¹³ s⁻¹, where this theory fails and no spread is given. A reaction's rate is how fast an unreacted site is converted for good, if that were its only reaction. A layer's group that leaves as a molecule counts as lost only once it's in the gas. Tunnelling, other conformers and a weakly bound molecule's free gliding are left out, so the spread isn't the whole error. These are single steps on an ideal face, and not rates of growth.", "celsius": [150, 250, 350, 450], "reactions": [{"equation": "C₂H₅O* → C₂H₄ + OH*", "vibrations": "calculated", "over_its_transition_state": {"log10_prefactor_per_second_at_250_C": 13.5, "arrhenius_activation_energy_eV_at_250_C": {"r²SCAN+rVV10": 2.27, "rev-vdW-DF2": 2.29, "optB88-vdW": 2.34, "HSE06-D3(BJ)": 2.95}, "log10_rate_constant_per_second": {"r²SCAN+rVV10": [-13.5, -8.3, -4.8, -2.3], "rev-vdW-DF2": [-13.7, -8.5, -5.0, -2.4], "optB88-vdW": [-14.4, -9.0, -5.4, -2.8], "HSE06-D3(BJ)": [-21.6, -14.9, -10.3, -7.0], "spread": [8.1, 6.6, 5.5, 4.7]}}, "log10_reverse_rate_constant_per_second": {"r²SCAN+rVV10": [-8.1, -4.4, -1.9, -0.1], "rev-vdW-DF2": [-9.0, -5.2, -2.6, -0.6], "optB88-vdW": [-10.1, -6.0, -3.2, -1.2], "HSE06-D3(BJ)": [-16.2, -11.0, -7.4, -4.8], "spread": [8.1, 6.6, 5.5, 4.7]}, "desorption_of_its_by_product": {"log10_prefactor_per_second_at_250_C": 15.0, "arrhenius_activation_energy_eV_at_250_C": {"r²SCAN+rVV10": 0.21, "optB88-vdW": 0.24, "HSE06-D3(BJ)": 0.2}, "log10_rate_constant_per_second": {"r²SCAN+rVV10": [12.5, 13.0, "at once", "at once"], "rev-vdW-DF2": ["at once", "at once", "at once", "at once"], "optB88-vdW": [12.1, 12.7, 13.0, "at once"], "HSE06-D3(BJ)": [12.5, 13.0, "at once", "at once"]}}, "log10_rate_per_site_per_second": {"r²SCAN+rVV10": [-13.5, -8.3, -4.8, -2.3], "rev-vdW-DF2": [-13.7, -8.5, -5.0, -2.4], "optB88-vdW": [-14.4, -9.0, -5.4, -2.8], "HSE06-D3(BJ)": [-21.6, -14.9, -10.3, -7.0], "spread": [8.1, 6.6, 5.5, 4.7]}}]}, "run_times": ["r²SCAN+rVV10 relaxation, with the learned potential PET-MAD choosing the steps, 2 runs (162 to 168 atoms): 53 to 277 s each on 16 vCPUs (AMD EPYC, Intel Xeon).", "r²SCAN+rVV10 single point, with a search for lower electronic states, 7 runs (162 to 168 atoms): 184 to 788 s each on 16 vCPUs (AMD EPYC, Intel Xeon).", "search for the step's paths with the learned potential PET-MAD and D3(BJ) (168 atoms): 3,844 s on 32 vCPUs (Intel Xeon).", "r²SCAN+rVV10 search for saddles and their ends in the DFT code, with the learned potential PET-MAD choosing the steps (168 atoms): 1,267 s on 16 vCPUs (AMD EPYC).", "r²SCAN+rVV10 relaxation of a molecule in the DFT code, with the learned potential PET-MAD choosing the steps (6 atoms): 66 s on 8 vCPUs (Intel Xeon).", "r²SCAN+rVV10 single point of a molecule in the DFT code, with a search for lower electronic states (6 atoms): 77 s on 8 vCPUs (Intel Xeon).", "rev-vdW-DF2 single point of a molecule in the DFT code, with a search for lower electronic states (6 atoms): 37 s on 8 vCPUs (Intel Xeon).", "optB88-vdW single point of a molecule in the DFT code, with a search for lower electronic states (6 atoms): 42 s on 8 vCPUs (Intel Xeon).", "HSE06-D3(BJ) single point of a molecule in the DFT code, with a search for lower electronic states (6 atoms): 40 s on 8 vCPUs (Intel Xeon).", "rev-vdW-DF2 single point, with a search for lower electronic states (168 atoms): 256 s on 16 vCPUs (Intel Xeon).", "optB88-vdW single point, with a search for lower electronic states (168 atoms): 94 s on 16 vCPUs (AMD EPYC).", "HSE06-D3(BJ) single point, with a search for lower electronic states (168 atoms): 666 s on 16 vCPUs (AMD EPYC).", "rev-vdW-DF2 single points on 4 structures in the DFT code, with a search for lower electronic states (168 atoms): 295 s on 16 vCPUs (AMD EPYC).", "optB88-vdW single points on 4 structures in the DFT code, with a search for lower electronic states (168 atoms): 619 s on 16 vCPUs (Intel Xeon).", "HSE06-D3(BJ) single points on 4 structures in the DFT code, with a search for lower electronic states (168 atoms): 4,247 s on 16 vCPUs (Intel Xeon).", "r²SCAN+rVV10 force constants by finite differences in the DFT code, 5 runs (162 to 168 atoms): 328 to 2,657 s each on 16 vCPUs (AMD EPYC, Intel Xeon).", "r²SCAN+rVV10 force constants by finite differences in the DFT code (6 atoms): 108 s on 8 vCPUs (AMD EPYC)."]}